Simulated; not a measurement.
{"formula": "Na2LuF6", "space_group": "P1", "property": "refractive index and optical absorption", "method": {"name": "r²SCAN by independent particles, moved to HSE06's gap, without excitons, local fields, phonons or spin–orbit coupling", "program": "dft", "known_error": "We have no test on magnets, and in our tests on 54 other crystals with direct gaps over 1.2 eV, it missed the refractive index measured below the gap by 3% on average."}, "notes": ["Spin–orbit coupling, which is left out, may change the gap and this spectrum.", "r²SCAN puts lutetium's filled 4f level too high, so it may form the valence top here or mix into it, where a real crystal's doesn't.", "The onsets share the error of HSE06's gap. We have no test on such magnets, and in our tests on 44 magnetic insulators of 3d metals HSE06 missed the measured gap by 0.7 eV on average.", "The remaining notes are on the crystal's structure and ground state.", "r²SCAN puts Lu's filled 4f levels above fluorine's 2p band, so a fluoride's gap can be too narrow in r²SCAN. In our tests two Lu fluorides' gaps lay 1.2 to 1.3 eV under those with Y in place of Lu, against 0.2 to 0.3 in HSE06.", "Where the moments lie on non-metals, the gap in r²SCAN can be far narrower than a hybrid functional's.", "r²SCAN can choose the wrong magnetic order, or give one to a crystal that really has none."], "caution": "Some of these results are doubtful; see the notes after them.", "values": {"refractive_index_at_long_wavelengths": 1.73, "electronic_permittivity": 3.01, "refractive_index_at_589_nm": 2.02, "refractive_index_at_589_nm_by_polarisation": {"at 38° from c": 1.51, "at 47° from b": 1.54, "at 46° from a": 2.76}, "birefringence_at_long_wavelengths": 0.685, "birefringence_at_589_nm": 1.249, "abbe_number": null, "onset_of_direct_absorption_at_1_per_μm_eV": 2.46, "onset_above_band_gap_eV": 0.02, "onset_of_direct_absorption_at_10_per_μm_eV": 2.46, "direct_absorption_at_589_nm_per_μm": 0, "efficiency_of_an_ideal_solar_cell_0.5_μm_thick_by_direct_absorption_percent": 13.2}, "structure": {"cell": {"a": 3.455, "b": 5.719, "c": 6.051, "alpha": 63.51, "beta": 87.04, "gamma": 86.36}, "sites": [["Na", "1a", 0, 0, 0], ["Na", "1a", 0.0267, 0.364, 0.2706], ["Lu", "1a", 0.4929, 0.6259, 0.6581], ["F", "1a", 0.0139, 0.3904, 0.6394], ["F", "1a", 0.4751, 0.6718, 0.2764], ["F", "1a", 0.4953, 0.2779, 0.0091], ["F", "1a", 0.5471, 0.0584, 0.5626], ["F", "1a", 0.9728, 0.9085, 0.4094], ["F", "1a", 0.9874, 0.6837, 0.873]], "relaxed_in": "r²SCAN", "starting_structure": "a guess, made by putting other elements into another crystal's structure, and relaxing or resizing it with learned potentials"}, "ground_state": {"method": "r²SCAN", "program": "dft", "energy_above_hull_meV_per_atom": 44, "magnetic_order": "antiferromagnetic", "kind_of_order_is_decided_in_this_method": false}, "notes_on_the_results": {"notes": ["Every transition is moved up by 1.63 eV, which makes the least direct gap 2.46 eV, as in HSE06. The band gap in HSE06 is 2.44 eV, and without phonons nothing is absorbed between the two.", "The transition across r²SCAN's least direct gap is forbidden or nearly so: its Kane energy 2|p|²/m is under 0.01 eV. No transition at that point up to 3.0 eV higher has a mean Kane energy of 1 eV. But absorption is strong just above that gap, so the transition across the least direct gap doesn't describe the edge.", "The polarisations' onsets lie close together: their spread, from where one reaches 1 per μm to where all do, is 0.05 eV.", "Up to 9 eV, the mean ε₂, smoothed by 0.1 eV, has peaks of 3.7 at 2.6 eV, 4.6 at 3.3 eV, 0.44 at 4.9 eV and 0.49 at 5.6 eV.", "The mean index rises by 0.4493 from 656 to 486 nm, for an Abbe number of 2.3, which doesn't count, since the crystal absorbs at or near those wavelengths.", "Sunlight (AM1.5G) offers 6.9 mA/cm² above the band gap of 2.44 eV, of which a film 500 nm thick on a mirror, with no reflection at its front, absorbs 6.7. With only the radiative loss of a perfect absorber with that gap, a film's efficiency would be 13.2%. That is as uncertain as the absorption near the edge.", "The shift exceeds the gap that it corrects, so the strength of the absorption near the edge is uncertain. Where that absorption is strong, the index is uncertain too, even at long wavelengths. In a magnet one shift for all transitions is crude, and those within an ion's own shell, which colour many such crystals, are missing.", "The remaining notes are on the crystal's structure and ground state.", "The crystal's relaxation began in space group P321 with 9 atoms in the primitive cell, and didn't keep that symmetry.", "Against the structure on which the magnetic orders were first compared, the lowest one's relaxation strains the crystal by up to 6.1% and shifts atoms by up to 0.40 Å."]}, "run_times": {"this_property": ["HSE06 single point with band energies (36 atoms, 18 k-points, bands at 6 k-points, spin-polarised): 59 s on 16 vCPUs (AMD EPYC).", "r²SCAN single point with independent-particle optics (36 atoms, 288 k-points, 72-point k-mesh for the optics, 287 bands, k·p interpolation between the k-points, spin-polarised): 11 min on 16 vCPUs (Intel Xeon).", "r²SCAN single point with independent-particle optics (36 atoms, 288 k-points, 1 k-point for the optics, 65 empty bands, spin-polarised): 11 min on 16 vCPUs (Intel Xeon).", "Together these used 6.0 vCPU-hours."]}}